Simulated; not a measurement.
{"formula": "YbTe", "space_group": "Fm-3m", "property": "the electronic and static permittivities, Born charges and optical vibrations at Γ", "method": {"name": "the dielectric response, starting from the crystal as relaxed in PBE0", "program": "our DFT code", "run_in": "PBE0", "as_run": ["Our DFT code calculated the response to a field and the vibrations at Γ by perturbation theory in PBE0, for the relaxed crystal."], "by_quantity": ["birefringence: PBE0, of the electrons alone, at long wavelengths; in size", "refractive index: PBE0, of the electrons alone, at long wavelengths"], "in_general": "Perturbation theory gives the electronic permittivity and, except in most magnets, the Born charges. Where it can't take the ground state's functional, another stands in. Harmonic vibrations give the ions' part. Against measurements, r²SCAN's electronic permittivity was typically 5% off (HSE06's 2%), at worst 31% high or 66% low, and the top frequency 3%. Across 120 crystals, r²SCAN's static permittivity was typically 4% off below 20, and 21% above. Our DFT code gives the electrons' response and force constants. A repeat uses VASP. Our own scripts take slopes where runs give only forces or Berry phases, impose symmetry and sum rules, find the modes, and apply Gonze and Lee's formulas."}, "notes": ["Our DFT code calculated the response to a field and the vibrations at Γ by perturbation theory in PBE0, for the relaxed crystal."], "values": {"electronic_permittivity": 6.62, "static_permittivity": 12.3, "refractive_index": 2.574, "birefringence": 0, "lowest_optical_vibration_at_Γ_in_cm⁻¹": 103, "highest_vibration_at_Γ_without_the_longitudinal_shift_in_cm⁻¹": 103, "highest_vibration_at_Γ_with_the_longitudinal_shift_in_cm⁻¹": 140}, "structure": {"cell": {"a": 6.4}, "sites": [["Yb", "4a", 0, 0, 0], ["Te", "4b", 0.5, 0.5, 0.5]], "relaxed_in": "PBE0", "starting_structure": "a measured one from the Crystallography Open Database"}, "notes_on_the_results": {"notes": ["Electronic permittivity ε∞, with the ions held: 6.62. Well below the gap and above the vibrations, the mean gives a refractive index of 2.574.", "Born charges in e, as means over directions: Yb +2.43, Te −2.43.", "Static permittivity, with the ions free and the cell held: 12.3. The ions' part comes from the vibration at 103 cm⁻¹, whose kinetic energy is 58% Te and 42% Yb.", "Optical vibrations at Γ, without the longitudinal shift, in cm⁻¹: 103* (×3). Those marked * are infrared-active. With the field that a long polar wave brings, the highest frequency in any direction is 140 cm⁻¹."]}, "run_times": {"this_calculation": ["Our DFT code, PBE0 DFPT Γ-point phonons with their ground state (2 atoms, 8×8×8 k-mesh): 67 s on 32 vCPUs (Intel Xeon).", "Our DFT code, PBE0 single point (2 atoms, 5×5×5 k-mesh): 15 s on 16 vCPUs (Intel Xeon).", "Our DFT code, PBE0 DFPT permittivity and Born charges with their ground state (2 atoms, 5×5×5 k-mesh): 33 s on 16 vCPUs (Intel Xeon).", "Our DFT code, PBE0 DFPT permittivity and Born charges with their ground state (2 atoms, 8×8×8 k-mesh): 45 s on 32 vCPUs (Intel Xeon).", "Together these used 73 vCPU-minutes."]}}